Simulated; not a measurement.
{"formula": "SrSb3Te6", "space_group": "P2_1/m", "property": "electric field gradients and quadrupole couplings", "method": {"name": "r²SCAN+rVV10", "program": "dft", "known_error": "In our tests on 74 crystals, 83 quadrupole couplings of various elements lay typically 10% from the measured ones, and within 25% four times in five, though small ones can be far off."}, "notes": ["The gradients are for atoms at rest. Vzz is the tensor's principal value of largest size. A coupling is the size of eQVzz/h, for the isotope's tabulated quadrupole moment Q (Stone, IAEA, INDC(NDS)-0833, 2021). A site's number counts its element's sites in the structure's order.", "Spin–orbit coupling is left out, which can move the gradients at and beside Sb and Te. In our tests it moved some heavy elements' by next to nothing, and Bi's in Bi₂Se₃ by over half."], "caution": "Some of these results are doubtful; see the notes after them.", "values": {"sites": {"Sr": {"Vzz_1e21_V_per_m2": -2.31, "asymmetry": 0.25, "isotope": "87Sr", "quadrupole_coupling_size_MHz": 17.0, "highest_NQR_line_MHz": 2.82}, "Sb1": {"Vzz_1e21_V_per_m2": -4.85, "asymmetry": 0.58, "Vzz_axis": "at 27° to its shortest bond (to Te)", "isotope": "121Sb", "quadrupole_coupling_size_MHz": 63.6, "highest_NQR_line_MHz": 18.1}, "Sb2": {"Vzz_1e21_V_per_m2": 1.65, "asymmetry": 0.56, "Vzz_axis": "at 50° to its shortest bond (to Te)", "isotope": "121Sb", "quadrupole_coupling_size_MHz": 21.7, "highest_NQR_line_MHz": 6.17}, "Sb3": {"Vzz_1e21_V_per_m2": -5.54, "asymmetry": 0.82, "Vzz_axis": "along c (towards a neighbouring Te)", "isotope": "121Sb", "quadrupole_coupling_size_MHz": 72.7, "highest_NQR_line_MHz": 19.8}, "Te1": {"Vzz_1e21_V_per_m2": -32.8, "asymmetry": 0.57}, "Te2": {"Vzz_1e21_V_per_m2": -19.5, "asymmetry": 0.24}, "Te3": {"Vzz_1e21_V_per_m2": 8.04, "asymmetry": 0.18}, "Te4": {"Vzz_1e21_V_per_m2": 33.9, "asymmetry": 0.35}, "Te5": {"Vzz_1e21_V_per_m2": -46.9, "asymmetry": 0.03}, "Te6": {"Vzz_1e21_V_per_m2": 34.8, "asymmetry": 0.48}}}, "structure": {"cell": {"a": 13.21, "b": 4.239, "c": 13.295, "beta": 112.98}, "sites": [["Sr", "2e", 0.0441, 0.25, 0.2121], ["Sb", "2e", 0.1481, 0.25, 0.6158], ["Sb", "2e", 0.4573, 0.25, 0.3517], ["Sb", "2e", 0.7108, 0.25, 0.9415], ["Te", "2e", 0.1057, 0.25, 0.9875], ["Te", "2e", 0.3766, 0.25, 0.553], ["Te", "2e", 0.469, 0.25, 0.1327], ["Te", "2e", 0.7349, 0.25, 0.7384], ["Te", "2e", 0.7867, 0.25, 0.22], ["Te", "2e", 0.9215, 0.25, 0.5843]], "relaxed_in": "r²SCAN+rVV10", "starting_structure": "a calculated one from the Alexandria database"}, "ground_state": {"method": "r²SCAN+rVV10", "program": "dft", "energy_above_hull_meV_per_atom": 65, "magnetic_order": "none"}, "notes_on_the_results": {"notes": ["By Löwdin's projections, Sb1's p orbital along the axis of Vzz holds 0.93 electrons, and the two across it 0.89 each on average; Sb2's p orbital along the axis of Vzz holds 0.89 electrons, and the two across it 0.91 each on average; Sb3's p orbital along the axis of Vzz holds 0.94 electrons, and the two across it 0.92 each on average. These counts move charge from anions to cations, so they compare only between sites with like neighbours, and to about 0.03 electron. In our tests an imbalance of under 0.2 electron followed the gradient poorly.", "At Sr, Te1, Te2, Te3, Te4, Te5 and Te6, a coarser mesh of k-points may change the gradient by up to a quarter, or by 0.04 × 10²¹ V/m² where it is small.", "Where the asymmetry is near 1, Vzz's sign and axis say little."]}, "run_times": {"this_property": ["r²SCAN+rVV10 single point with electric field gradients, 2 runs (20 atoms): 48 s (140 k-points) and 54 s (264 k-points) on 16 vCPUs (Intel Xeon).", "r²SCAN+rVV10 single point (20 atoms, 140 k-points): 1.8 min on 16 vCPUs (Intel Xeon).", "Together these used 55 vCPU-minutes."]}}